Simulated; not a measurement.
{"formula": "BiV5O10", "space_group": "P1", "property": "band gap and magnetic moments under pressure", "method": {"name": "r²SCAN+U (U = 1 eV on V), from cells of slightly less and more volume with the shape and atoms relaxed, at 0 K", "program": "dft", "known_error": "In our tests of r²SCAN on nine mostly stiff crystals without moments, the gap's dE/d ln V was on average 1.0 eV from the measured one and its dE/dP 7 meV per GPa, though a soft crystal's error per GPa can be many times that, and those tests say nothing of a magnet's slopes."}, "notes": ["The slopes leave out spin–orbit coupling, which can change them.", "The remaining notes are on the crystal's structure and ground state.", "In our tests on oxides, the gap in r²SCAN with a U missed measured ones by 0.5 eV on average, and was about as often too wide as too narrow.", "r²SCAN+U can choose the wrong magnetic order, or give one to a crystal that really has none."], "caution": "Some of these results are doubtful; see the notes after them.", "structure": {"cell": {"a": 9.852, "b": 9.835, "c": 10.271, "alpha": 118.68, "beta": 118.71, "gamma": 89.98}, "sites": [["Bi", "1a", 0, 0, 0], ["Bi", "1a", 0.1965, 0.202, 0.4147], ["Bi", "1a", 0.4178, 0.4291, 0.8575], ["Bi", "1a", 0.6216, 0.6424, 0.2739], ["V", "1a", 0.0409, 0.5759, 0.4357], ["V", "1a", 0.0493, 0.2483, 0.8344], ["V", "1a", 0.1652, 0.9928, 0.6426], ["V", "1a", 0.1813, 0.6639, 0.0384], ["V", "1a", 0.2412, 0.7699, 0.8326], ["V", "1a", 0.2537, 0.4449, 0.232], ["V", "1a", 0.3668, 0.1885, 0.0388], ["V", "1a", 0.3793, 0.8594, 0.4389], ["V", "1a", 0.4364, 0.9745, 0.2319], ["V", "1a", 0.4555, 0.6438, 0.6358], ["V", "1a", 0.5726, 0.3908, 0.4435], ["V", "1a", 0.5768, 0.0587, 0.8342], ["V", "1a", 0.6379, 0.1684, 0.6356], ["V", "1a", 0.6557, 0.8481, 0.0386], ["V", "1a", 0.7673, 0.5848, 0.8325], ["V", "1a", 0.7794, 0.2563, 0.2303], ["V", "1a", 0.8414, 0.3777, 0.0407], ["V", "1a", 0.8538, 0.051, 0.4417], ["V", "1a", 0.9648, 0.7868, 0.234], ["V", "1a", 0.9801, 0.4646, 0.6348], ["O", "1a", 0.0172, 0.6552, 0.6324], ["O", "1a", 0.0126, 0.3648, 0.4277], ["O", "1a", 0.0493, 0.7577, 0.4371], ["O", "1a", 0.0563, 0.0245, 0.4328], ["O", "1a", 0.0628, 0.45, 0.2346], ["O", "1a", 0.157, 0.2035, 0.0281], ["O", "1a", 0.1552, 0.7814, 0.2364], ["O", "1a", 0.1763, 0.4679, 0.0334], ["O", "1a", 0.2046, 0.8693, 0.0367], ["O", "1a", 0.2179, 0.5687, 0.8405], ["O", "1a", 0.2509, 0.9623, 0.8332], ["O", "1a", 0.2585, 0.2249, 0.8376], ["O", "1a", 0.2709, 0.6458, 0.6289], ["O", "1a", 0.3467, 0.9851, 0.6333], ["O", "1a", 0.3635, 0.4107, 0.4318], ["O", "1a", 0.3725, 0.6784, 0.4376], ["O", "1a", 0.3999, 0.06, 0.4285], ["O", "1a", 0.4231, 0.7741, 0.2456], ["O", "1a", 0.4497, 0.1598, 0.2435], ["O", "1a", 0.4618, 0.4232, 0.2403], ["O", "1a", 0.4644, 0.8503, 0.0386], ["O", "1a", 0.5582, 0.1824, 0.0387], ["O", "1a", 0.5622, 0.6138, 0.8388], ["O", "1a", 0.5693, 0.8763, 0.8344], ["O", "1a", 0.6017, 0.9767, 0.6368], ["O", "1a", 0.6071, 0.2664, 0.843], ["O", "1a", 0.6407, 0.3625, 0.6355], ["O", "1a", 0.649, 0.6149, 0.6366], ["O", "1a", 0.6698, 0.0537, 0.4337], ["O", "1a", 0.7476, 0.3782, 0.4306], ["O", "1a", 0.7658, 0.8161, 0.2442], ["O", "1a", 0.7773, 0.0796, 0.2402], ["O", "1a", 0.8089, 0.4641, 0.2401], ["O", "1a", 0.8112, 0.167, 0.0319], ["O", "1a", 0.8421, 0.555, 0.0329], ["O", "1a", 0.8556, 0.8183, 0.0341], ["O", "1a", 0.871, 0.2545, 0.8386], ["O", "1a", 0.9478, 0.5787, 0.8364], ["O", "1a", 0.9772, 0.2728, 0.6379], ["O", "1a", 0.9719, 0.0185, 0.6331]], "relaxed_in": "r²SCAN+U (U = 1 eV on V)", "starting_structure": "a calculated one from the Materials Project"}, "values": {"gap_slope_with_pressure_meV_per_GPa": null, "gap_slope_with_log_volume_eV": null, "least_direct_gap_slope_with_log_volume_eV": null, "log_moment_slope_with_log_volume": null, "hydrostatic_bulk_modulus_GPa": null}, "ground_state": {"method": "r²SCAN+U", "program": "dft", "energy_above_hull_meV_per_atom": 9, "band_gap_eV": 0.13, "band_gap_with_spin_orbit_eV": 0.16, "magnetic_order": "ferromagnetic"}, "notes_on_the_results": {"notes": ["Those differ slightly, which adds to the error of any difference between the runs, and can by itself fail a check.", "Under pressure the structure rearranges, with atoms moving by up to 0.08 Å, so the numbers that follow may be far off, and don't count as results. With 1% less and more volume (steps of 0.01 in ln V), and the shape and atoms relaxed, in the same magnetic order, the pressure changes by +1.60 and −1.56 GPa, which is a bulk modulus of 158 GPa. Each 1% of volume changes a by 0.44%, b by 0.31% and c by 0.29%, and the angles too. The r²SCAN+U gap changes by +62 meV when squeezed and by +32 meV when stretched. Those make no single slope. The squeezed side alone gives a dE/d ln V of −6.18 eV and the stretched side 3.18, and neither counts as a result. The least direct gap is given no slope, since the cell folds the bands of a smaller one. The integral of the spin density's size, which is 0.51 μB per atom, changes by −0.54% when squeezed and by +0.17% when stretched. Those make no single slope, as where the spin state changes. The squeezed side alone gives a d ln m/d ln V of 0.54 and the stretched side 0.17, and neither counts as a result.", "Its elastic constants didn't settle whether the structure is mechanically stable, and these results are for it with its symmetry kept.", "The remaining notes are on the crystal's structure and ground state.", "The ground state's band edges weren't searched for again with spin–orbit coupling, so its gap with that may be too wide."]}, "run_times": {"this_property": ["r²SCAN+U relaxation in a fixed cell, 9 runs (64 atoms, 4×4×4 k-mesh, spin-polarised): from 5.3 min (1 step) to 78 min (21 steps) on 16 vCPUs, summing to 5.1 h.", "r²SCAN+U relaxation in a fixed cell, 2 runs (64 atoms, 4×4×4 k-mesh, spin-polarised): 4.6 h (15 steps) and 5.0 h (16 steps) on 16 vCPUs (AMD EPYC).", "r²SCAN+U single point with band energies, 3 runs (64 atoms, 4×4×4 k-mesh, bands at 156 k-points, spin-polarised): 9.9 to 13 min each on 16 vCPUs (AMD EPYC), summing to 33 min.", "Together these used 243 vCPU-hours."]}}